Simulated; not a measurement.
{"formula": "CaWO4", "space_group": "I4_1/a", "property": "relaxed structure and ground state", "method": {"name": "optB88-vdW", "program": "VASP 6.6.1", "in_general": "The crystal is relaxed with density functional theory in VASP, a plane-wave PAW code, using optB88-vdW, a nonlocal van der Waals functional, with spin. DFT starts from a learned potential's guess (PET-MAD or PET-OMat) where that lies near the starting structure, and from the starting structure too where the guess goes far. A few collinear magnetic orders are tried wherever a moment survives, and the relaxation keeps the starting symmetry unless such an order lowers it. All this is at 0 K, for perfectly ordered crystals, without zero-point energy, spin–orbit coupling or a Hubbard U. VASP gives the energies, forces and stresses, and our own optimiser moves the atoms and the cell, with the stress corrected for the finite cutoff."}, "values": {"volume_Å3_per_atom": 13.09, "density_g_per_cm3": 6.09, "formation_energy_eV_per_atom": -2.935, "band_gap_eV": 4.02, "least_direct_gap_eV": 4.02, "magnetic_order": "none"}, "structure": {"origin_choice": 2, "cell": {"a": 5.255, "c": 11.378}, "sites": [["Ca", "4a", 0, 0.25, 0.125], ["W", "4b", 0, 0.25, 0.625], ["O", "16f", 0.1537, 0.0066, 0.7114]], "relaxed_in": "optB88-vdW", "starting_structure": "a measured one from the Crystallography Open Database", "before_relaxation": {"space_group": "I4_1/a", "origin_choice": 2, "cell": {"a": 5.243, "c": 11.374}, "sites": [["Ca", "4a", 0, 0.25, 0.125], ["W", "4b", 0, 0.25, 0.625], ["O", "16f", 0.1488, 0.0038, 0.7159]]}}, "measured": ["Measured at an unlisted temperature: a = 5.243 Å and c = 11.374 Å (Hazen et al., Journal of Physics and Chemistry of Solids, 1985; COD 9009627). The relaxed volume is 0.5% larger. In the measured cell, the relaxed fractional coordinates put every atom within 0.06 Å of its measured place."], "notes_on_the_results": {"notes": ["Relaxed CaWO₄: space group I4_1/a, 12 atoms in the primitive cell, 13.09 Å³ per atom, 6.09 g/cm³", "Neighbours: Ca has 8 O (4 at 2.44 and 4 at 2.47 Å) [CaO₈ triangular dodecahedron]. W has 4 O at 1.80 Å [WO₄ tetrahedron, angles 107 to 114°]. O has 1 W at 1.80 Å and 2 Ca at 2.44 and 2.47 Å. The shortest Ca–W distance is 3.72 Å, Ca–Ca 3.87 Å and W–W 3.87 Å.", "Formation energy: −2.935 eV per atom, from fcc Ca (space group Fm-3m), bcc W (space group Im-3m) and O₂ molecules.", "Magnetism: no moments survive from a start with parallel spins.", "Band gap (optB88-vdW): 4.02 eV, direct, at Γ."]}, "run_times": {"this_calculation": ["VASP, optB88-vdW single point, 2 runs (12 atoms): 79 s (128 k-points) and 5.0 min (32 k-points, spin-polarised, light settings) on 16 vCPUs (AMD EPYC).", "The learned potential PET-OMat, finite-difference Hessian to precondition DFT's relaxation (12 atoms): 12 s on 4 vCPUs (AMD EPYC).", "VASP, optB88-vdW relaxation (12 atoms, 32 k-points, 3 steps): 92 s on 16 vCPUs (AMD EPYC).", "VASP, optB88-vdW single point with band energies (12 atoms, 75 k-points, bands at 83 k-points): 1.8 min on 16 vCPUs (AMD EPYC).", "Together these used 2.6 vCPU-hours."]}}